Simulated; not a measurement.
{"formula": "AlVO4", "space_group": "Pnc2", "property": "relaxed structure and formation energy", "method": {"name": "r²SCAN", "program": "dft", "known_error": "On oxides and halides in our tests, it missed measured formation enthalpies by 0.07 eV per atom and volumes by 1% on average. Its competing phases and elements may have used any of our builds. Put on one zero, their energies agreed within 0.13 meV per atom in nine of ten, but about one magnetic run in fifty ended in another state."}, "notes": ["A learned potential took the relaxation's first steps, and DFT finished it. No distortion of lower symmetry was looked for, except any that an order of spins or orbitals brings, so the crystal may be unstable against one.", "The hull is built from a list of measured and predicted phases of these elements, in the same method. Most of those were relaxed by a learned potential and then loosely by DFT, which in a few left the potential's cell as it was.", "In our tests the cohesive energies of 22 transition metals missed by 0.4 eV per atom on average, and a compound carries its elements' errors in proportion.", "A label such as O1 counts that element's sites, in the structure's order.", "The formation energy is relative to fcc Al, bcc V and O₂ molecules.", "In our tests on thirteen oxides of pentavalent V, the gap in r²SCAN was from 13% narrower than the measured one to 30% wider, and more often wider."], "values": {"formation_energy_eV_per_atom": -2.798, "energy_above_hull_meV_per_atom": 60, "cohesive_energy_eV_per_atom": 6.07, "band_gap_eV": 2.13, "gap_is_direct": false, "least_direct_gap_eV": 2.19, "density_g_per_cm3": 4.27, "volume_Å3_per_atom": 9.2, "magnetic_order": "none", "dimensions_of_bonding": 3, "is_polar": true, "nearest_neighbours_Å": {"V–O": 1.72, "Al–O": 1.87}, "neighbours": {"Al": "6 O (2 at 1.87, 2 at 1.93 and 2 at 1.94 Å) [AlO₆ octahedron, angles 82 to 98°]", "V": "6 O (2 at 1.72, 2 at 1.84 and 2 at 2.14 Å) [VO₆ octahedron, uneven bonds, angles 74 to 108°]", "O1": "1 V at 1.84 Å and 2 Al at 1.93 and 1.94 Å", "O2": "2 V at 1.72 and 2.14 Å and 1 Al at 1.87 Å"}, "shortest_distances_of_other_pairs_Å": {"Al–V": 2.99, "Al–Al": 3.48, "V–V": 3.48}, "lowest_mixture_of_other_formulas": [{"formula": "V2O5", "space_group": "P4/n", "share_of_atoms": 0.583, "formation_energy_eV_per_atom": -2.478, "structure_is_from": "our own calculations"}, {"formula": "Al2O3", "space_group": "R-3c", "share_of_atoms": 0.417, "formation_energy_eV_per_atom": -3.308, "structure_is_from": "the Materials Project"}], "energy_above_that_mixture_meV_per_atom": 26}, "structure": {"cell": {"a": 4.669, "b": 4.343, "c": 5.448}, "sites": [["Al", "2a", 0, 0, 0], ["V", "2b", 0.5, 0, 0.3435], ["O", "4c", 0.178, 0.2236, 0.2689], ["O", "4c", 0.3316, 0.7368, 0.5299]], "relaxed_in": "r²SCAN", "before_relaxation": {"source": "a guess, made by putting other elements into a known structure and scaling its cell", "space_group": "Pnc2", "cell": {"a": 4.812, "b": 4.488, "c": 5.43}, "sites": [["Al", "2a", 0, 0, 0], ["V", "2b", 0.5, 0, 0.3497], ["O", "4c", 0.1769, 0.2272, 0.28], ["O", "4c", 0.3316, 0.7268, 0.5543]]}}, "notes_on_the_results": {"notes": ["Through its 6 O, Al shares edges with 2 V, and corners with 4 Al (Al–O–Al 128°) and 4 V. Through its 6 O, V shares edges with 2 Al, and corners with 4 Al and 4 V (V–O–V 128°).", "The crystal lies 60 meV per atom above another structure of this formula, one from the Materials Project in space group P-1. That structure has a formation energy of −2.858 eV per atom and 11.8 Å³ per atom, and is listed with 36 atoms in its primitive cell. On its own mesh of k-points, that structure's gap is 3.5 eV in r²SCAN. The Materials Project or the COD lists a sample in that space group.", "The V₂O₅ in the mixture lies 12 meV per atom below a measured form, which is in space group Pmmn (COD 2020756).", "No moments survive from a start with parallel spins.", "The band gap is indirect, from Γ to a point near k = (0.2, 0.5, 0.5). The least direct gap lies at Γ. Here k is in the reciprocal axes of the conventional cell."]}, "run_times": {"relaxation_and_ground_state": ["The learned potential PET-OMat, first guess at the structure, which DFT may not use (12 atoms): 10 s on 4 vCPUs (AMD EPYC).", "r²SCAN single point, 2 runs (12 atoms): 10 s (96 k-points, spin-polarised) and 13 s (360 k-points) on 4 vCPUs (AMD EPYC).", "r²SCAN relaxation (12 atoms, 96 k-points, 6 steps): 13 s on 4 vCPUs (AMD EPYC).", "r²SCAN single point with band energies, 2 runs (12 atoms, 96 k-points): 9 s (bands at 23 k-points) and 11 s (bands at 117 k-points) on 4 vCPUs (AMD EPYC).", "Together these used 4.4 vCPU-minutes."]}}